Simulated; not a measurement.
{"molecule": "Y(SiH3)Cl2", "what": "The cross section and rate for the ionisation of dichloro(silyl)yttrium by electrons, with its polarisability, in the gas", "formula": "H3Cl2SiY", "ligands": {"SiH3": "silyl"}, "about": "Each species is calculated as one molecule in vacuum, in its lowest form found. Molecules are chosen to fill series, and some have never been made.", "series": ["The ions of M(SiH3)Cl2, in the gas", "The ions of YCl2X, in the gas", "The ions of Y(SiH3)₃₋ₙClₙ, in the gas"], "method": {"structure": "The lowest form found of the neutral, a singlet, from starts that the learned potential OrbMol-v2 proposed. It was relaxed in ωB97X-D3(BJ), in PySCF.", "cross_section": "The binary-encounter-Bethe (BEB) model of Kim and Rudd (Phys. Rev. A 50, 3954), a formula with no fitted constant, on the binding and kinetic energies of Hartree–Fock orbitals from PySCF 2.15.1. Those are in def2-TZVP. The level with the largest share (97%) of the orbital that ωB97X-D3(BJ)'s ion lacks is moved to ωB97M-V's vertical ionisation energy, as is any that lies above that, and the others keep Hartree–Fock's energies, which are often too deep. The rates depend strongly on those levels, so they're rougher than the peak. It's the total over all the ions that a collision gives, but leaves out excitation followed by autoionisation. Orbitals of like energies are listed together. Atoms beyond Ne have that basis uncontracted, and SBKJC core potentials, after Huo and Kim (Chem. Phys. Lett. 319, 576). Ionisation from those cores is left out.", "on_G₀W₀'s_levels": "The same sum, on ωB97X-D3(BJ)'s orbitals in that basis, with their binding energies from PySCF's G₀W₀ (density-fitted, by analytic continuation), and with no level moved. Each estimates a band of the photoelectron spectrum, without spin–orbit coupling, though beyond about 20 eV a real band often breaks up into satellites. Levels that DFT puts deeper than 40 eV only keep DFT's energies, and are marked so. A level's make-up is Löwdin's, in the free atoms' orbitals.", "dipole_and_polarisability": "ωB97M-V without its VV10 term, in PySCF, with all electrons in x2c-TZVPPall and diffuse functions. The polarisability is the electronic part alone, from the dipole in small static fields."}, "checks_against_measurements": ["On 1 measured peak cross section of a transition metal's compound, BEB on Hartree–Fock's levels is off by 0.30 Å² (2.0%), but that is too few to judge. BEB on G₀W₀'s levels is off by 9.7%.", "The rates, and the cross sections away from the peak, aren't checked.", "On 23 measured first photoelectron bands of transition metals' compounds (mostly closed shells), G₀W₀ is off by a mean of 0.25 eV (2.6%) and at most 0.7 eV, which passes the limit of 5% that was set beforehand. Their deeper levels aren't checked.", "On 16 measured polarisabilities (of hydrides, halides, three metallocenes and OsO4), ωB97M-V is off by a mean of 0.31 Å³ (3.6%), which passes the limit of 6% that was set beforehand, as do its trends. It had no case like this one, so this counts as unchecked."], "vertical_ionisation_energy_eV": {"ωB97M-V": 9.04, "PBE0-D3(BJ)": 8.84, "r²SCAN-D4": 8.7, "B2GP-PLYP-D3(BJ)": 8.88, "CCSD(T)": 8.99}, "Hartree–Fock_orbitals_[binding_eV,kinetic_eV,electrons]": [[9.3, 14.8, 2, "moved to the ionisation energy"], [12.6, 14.1, 2], [12.6, 21.3, 4], [12.7, 16.3, 2], [12.8, 21.7, 4], [13.3, 25.0, 2], [13.8, 23.6, 2], [18.9, 8.7, 2], [28.7, 16.2, 4], [37.5, 35.7, 6], [62.7, 24.4, 2]], "BEB_cross_section_Å²": {"10 eV": 0.243, "12 eV": 0.747, "15 eV": 2.93, "20 eV": 6.86, "30 eV": 11.5, "50 eV": 14.6, "70 eV": 14.9, "100 eV": 14.1, "200 eV": 10.7, "500 eV": 6.04, "1000 eV": 3.61}, "its_peak": {"eV": 64, "Å²": 15.0}, "BEB_rate_coefficient_for_Maxwellian_electrons_m³_per_s": {"kT = 2 eV": {"value": 5e-16, "with_the_methods'_highest_and_lowest_ionisation_energies": [5e-16, 5.9e-16]}, "kT = 3 eV": {"value": 3.9e-15, "with_the_methods'_highest_and_lowest_ionisation_energies": [3.9e-15, 4.3e-15]}, "kT = 5 eV": {"value": 2.4e-14, "with_the_methods'_highest_and_lowest_ionisation_energies": [2.4e-14, 2.5e-14]}, "kT = 10 eV": {"value": 1.2e-13, "with_the_methods'_highest_and_lowest_ionisation_energies": [1.2e-13, 1.2e-13]}}, "on_G₀W₀'s_levels": {"G₀W₀_levels_[binding_eV,kinetic_eV,electrons,make-up]": [[9.0, 15.2, 2, "59% Si 3p"], [11.9, 21.8, 4, "87% Cl 3p"], [12.0, 14.4, 2, "55% H 1s, 38% Si 3p"], [12.0, 16.0, 2, "46% H 1s, 32% Si 3p"], [12.1, 21.9, 4, "88% Cl 3p"], [12.5, 24.9, 2, "85% Cl 3p"], [13.0, 23.7, 2, "86% Cl 3p"], [17.1, 8.7, 2, "51% Si 3s, 43% H 1s"], [24.2, 16.1, 4, "88% Cl 3s"], [34.2, 35.8, 6, "97% Y 4p"], [55.7, 24.6, 2, "98% Y 4s", "DFT's"]], "BEB_cross_section_Å²": {"10 eV": 0.244, "12 eV": 0.764, "15 eV": 3.7, "20 eV": 8.0, "30 eV": 13.0, "50 eV": 16.3, "70 eV": 16.5, "100 eV": 15.4, "200 eV": 11.6, "500 eV": 6.52, "1000 eV": 3.89}, "its_peak": {"eV": 62, "Å²": 16.6}, "BEB_rate_coefficient_for_Maxwellian_electrons_m³_per_s": {"kT = 2 eV": 6e-16, "kT = 3 eV": 4.7e-15, "kT = 5 eV": 2.8e-14, "kT = 10 eV": 1.3e-13}, "agreement": "Its first level, at 9.03 eV, is within 1% of ωB97M-V's vertical ionisation energy. Its peak is 11% above that on Hartree–Fock's levels, and its rate at kT = 3 eV is 19% above theirs."}, "in_ωB97M-V": {"dipole_moment_D": 1.09, "mean_polarisability_Å³": 15.6}, "atoms_in_ωB97X-D3(BJ)_Å": "Y 0.000 0.000 0.000; Si -2.244 0.649 1.645; H -1.820 1.085 3.013; H -3.094 1.763 1.126; H -3.177 -0.496 1.873; Cl 1.090 1.815 -1.196; Cl 0.838 -2.277 0.139", "run_times": ["ωB97X-D3(BJ) relaxations of a neutral species, with its vibrations, and its single points in four functionals and with spin–orbit coupling, and its ions at that structure, its Hartree–Fock orbitals and its dipole in small fields, in PySCF (7 atoms): 630 s on 4 vCPUs (AMD EPYC).", "ωB97X-D3(BJ) single points of a neutral and its cation, with the neutral's Hartree–Fock orbitals and G0W0 levels, in PySCF (7 atoms): 63 s on 4 vCPUs (Intel Xeon)."]}